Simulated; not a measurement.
{"formula": "GeO", "space_group": "Pca2_1", "property": "surface energy and band edges", "of": {"face": "(0 1 0)", "termination": "Ge, with O at 0.66 Å beneath it as cut"}, "method": {"name": "r²SCAN+rVV10 on a slab, with HSE06 for the band edges that are marked so", "program": "dft", "known_error": "In our tests on ten faces, ionisation energies were on average 0.4 eV off in HSE06 and 0.8 in r²SCAN, and up to 1.1 and 1.7 too low (MgO), and seven faces' affinities 0.3 and 0.4 eV off on average, and up to 0.9 and 1.2; the surface energy is untested."}, "notes": ["Layers, chains or molecules can stay where the learned potential left them, with forces under the limit, so the outer atoms' moves are unsure.", "The cut breaks no bond between nearest neighbours.", "The slab is bare and stoichiometric. A learned potential (PET-OMat) chose its cut and starting positions, from which r²SCAN+rVV10 relaxed it, with its middle held. A reconstruction may have been missed.", "The remaining notes are on the crystal's structure and ground state.", "The gap in r²SCAN+rVV10 is typically 20 to 30% too narrow, by our tests."], "values": {"surface_energy_J_per_m2": 0.19, "cleavage_energy_meV_per_A2": 23.1, "ionisation_energy_eV": 5.15, "electron_affinity_eV": 2.97, "ionisation_energy_hse06_eV": 5.38, "electron_affinity_hse06_eV": 2.67, "gap_at_face_eV": 2.18, "tensile_surface_stress_averaged_over_directions_N_per_m": -0.1, "outer_atoms_move_out_from_slab_middle_A": {"Ge": 0.02}}, "structure": {"cell": {"a": 5.054, "b": 5.268, "c": 4.739}, "sites": [["Ge", "4a", 0.0372, 0.22, 0], ["O", "4a", 0.1232, 0.0951, 0.369]], "relaxed_in": "r²SCAN+rVV10", "starting_structure": "a guess, made by putting other elements into another crystal's structure, and relaxing or resizing it with learned potentials", "slab": {"atoms": 32, "thickness_A": 21.1, "surface_cell": {"a": 4.74, "b": 5.05, "gamma": 90.0}}}, "ground_state": {"method": "r²SCAN+rVV10", "program": "dft", "energy_above_hull_meV_per_atom": 170, "magnetic_order": "none"}, "run_times": {"this_property": ["The learned potential PET-OMat, first guess at the structure, which DFT may not use (8 atoms): 10 s on 4 vCPUs (AMD EPYC).", "The learned potential PET-OMat, screening and relaxations of candidate slabs, 2 runs (at most 128 atoms): 78 s (1 face) and 5.7 min (12 faces) on 16 vCPUs.", "r²SCAN+rVV10 relaxation in a fixed cell, 4 runs (cell with vacuum): from 13 s (24 atoms, 16 k-points, 4 steps) to 82 s (40 atoms, 8 k-points, 10 steps) on 16 vCPUs (AMD EPYC), summing to 3.0 min.", "r²SCAN+rVV10 single point, 5 runs: from 12 s (8 atoms, 100 k-points) to 70 s (32 atoms, 20 k-points, cell with vacuum) on 4 vCPUs (AMD EPYC), summing to 2.7 min.", "r²SCAN+rVV10 single point, 3 runs (cell with vacuum): from 14 s (40 atoms, 6 k-points) to 35 s (64 atoms, 10 k-points) on 16 vCPUs (AMD EPYC), summing to 67 s.", "r²SCAN+rVV10 single point with band energies, 2 runs (cell with vacuum): 35 s (32 atoms, 20 k-points, bands at 28 k-points) and 78 s (64 atoms, 10 k-points, bands at 18 k-points) on 16 vCPUs (AMD EPYC).", "r²SCAN+rVV10 single point with band energies, 2 runs (8 atoms, bands at 1 k-point): 11 s (54 k-points) and 13 s (5×5×5 k-mesh) on 4 vCPUs (AMD EPYC).", "HSE06 single point with band energies (8 atoms, 5×5×5 k-mesh, bands at 2 k-points): 28 s on 16 vCPUs (AMD EPYC).", "HSE06 single point, 2 runs (cell with vacuum): 2.1 min (24 atoms, 9 k-points) and 12 min (40 atoms, 6 k-points) on 16 vCPUs (AMD EPYC).", "Together these used 7.6 vCPU-hours.", "These runs were for 2 cuts of its faces together."]}}